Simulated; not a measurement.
{"formula": "VWSb", "space_group": "I4/mmm", "property": "altermagnetism and spin splitting", "method": {"name": "r²SCAN+rVV10", "program": "dft", "known_error": "Its classing of a given order agreed with a second analysis for all 137 antiferromagnets in our tests, so it is as sure as the calculated order and structure."}, "notes": ["The values leave out spin–orbit coupling.", "The remaining notes are on the crystal's structure and ground state.", "r²SCAN+rVV10 can give a metal moments that are too large, or that the real one lacks, and can choose the wrong order."], "values": {"is_altermagnet": false, "largest_spin_moment_within_a_sphere_μB": 0.6}, "structure": {"cell": {"a": 3.192, "c": 22.545}, "sites": [["V", "4e", 0, 0, 0.1539], ["W", "4e", 0, 0, 0.2857], ["Sb", "4e", 0, 0, 0.4206]], "relaxed_in": "r²SCAN+rVV10", "starting_structure": "a calculated one from the Alexandria database"}, "ground_state": {"method": "r²SCAN+rVV10", "program": "dft", "energy_above_hull_meV_per_atom": 147, "magnetic_order": "antiferromagnetic"}, "notes_on_the_results": {"notes": ["In the calculated order, spins are parallel out to 6.65 Å, and opposed in all of the V–V pairs at 6.94 Å and in none at 7.14 Å. The real crystal's pattern can be another.", "It isn't an altermagnet, since a translation takes one spin's atoms to the other's, which makes the two spins' bands the same at every k-point. None of the orders that were searched is one."]}}